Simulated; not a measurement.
{"formula": "MoS2", "space_group": "P-6m2", "property": "infrared spectrum", "method": {"name": "r²SCAN+rVV10, from the harmonic vibrations at Γ and the Born charges, with the response to a field in r²SCAN", "program": "dft", "known_error": "In our tests of r²SCAN on 200 measured infrared and Raman lines of 41 crystals, half of the frequencies were within 1.6% and nine in ten within 7%, soft ones worst, but no intensity was compared with a measurement."}, "notes": ["By symmetry, the optical modes are 4A1′ + 4E″, seen in Raman spectra alone; 4A2″, seen in infrared spectra alone; and 4E′, seen in both Raman and infrared spectra.", "Only a few kinds of bond are examined in naming a mode's motion, so it may also stretch others.", "The lines are at their harmonic, transverse frequencies. Stability away from Γ wasn't calculated. Intensities are areas, averaged over directions and for a mole of the formula as it's written. A relative one has the largest as 100, and is null where symmetry forbids the line. Brackets give the direction of the field that is absorbed. Only the main shares of the kinetic energy are given.", "The remaining notes are on the crystal's structure and ground state.", "The gap in r²SCAN+rVV10 is typically 20 to 30% too narrow, by our tests."], "caution": "Some of these results are doubtful; see the notes after them.", "structure": {"cell": {"a": 3.172, "c": 19.241}, "sites": [["Mo", "1a", 0, 0, 0], ["Mo", "2h", "1/3", "2/3", 0.3232], ["S", "2g", 0, 0, 0.2423], ["S", "2g", 0, 0, 0.404], ["S", "2h", "1/3", "2/3", 0.0809]], "relaxed_in": "r²SCAN+rVV10", "starting_structure": "a calculated one from the Alexandria database"}, "values": {"infrared_active_lines": 8, "strongest_line_cm-1": 384, "its_intensity_km_per_mol": 25.5, "total_intensity_km_per_mol": 42.6, "highest_polar_longitudinal_frequency_cm-1": 473, "lines": [{"frequency_cm-1": 5, "symmetry": "E″", "relative_intensity": null, "raman_active": true, "kinetic_energy": "Mo 60%, S 40%"}, {"frequency_cm-1": 27, "symmetry": "E′ (⊥ c)", "relative_intensity": 0, "raman_active": true, "kinetic_energy": "Mo 60%, S 40%"}, {"frequency_cm-1": 41, "symmetry": "A1′", "relative_intensity": null, "raman_active": true, "kinetic_energy": "Mo 61%, S 39%"}, {"frequency_cm-1": 47, "symmetry": "A2″ (∥ c)", "relative_intensity": 0, "raman_active": false, "kinetic_energy": "Mo 61%, S 39%"}, {"frequency_cm-1": 284, "symmetry": "E″", "relative_intensity": null, "raman_active": true, "kinetic_energy": "S 100%"}, {"frequency_cm-1": 285, "symmetry": "E′ (⊥ c)", "relative_intensity": 0, "raman_active": true, "kinetic_energy": "S 100%"}, {"frequency_cm-1": 286, "symmetry": "E″", "relative_intensity": null, "raman_active": true, "kinetic_energy": "S 100%"}, {"frequency_cm-1": 384, "symmetry": "E″", "relative_intensity": null, "raman_active": true, "kinetic_energy": "S 60%, Mo 40%", "motion": "stretches Mo–S"}, {"frequency_cm-1": 384, "symmetry": "E′ (⊥ c)", "relative_intensity": 51, "raman_active": true, "kinetic_energy": "S 60%, Mo 40%", "motion": "stretches Mo–S"}, {"frequency_cm-1": 384, "symmetry": "E′ (⊥ c)", "relative_intensity": 100, "raman_active": true, "kinetic_energy": "S 60%, Mo 40%", "motion": "stretches Mo–S"}, {"frequency_cm-1": 411, "symmetry": "A1′", "relative_intensity": null, "raman_active": true, "kinetic_energy": "S 100%", "motion": "stretches Mo–S"}, {"frequency_cm-1": 411, "symmetry": "A2″ (∥ c)", "relative_intensity": 0, "raman_active": false, "kinetic_energy": "S 100%", "motion": "stretches Mo–S"}, {"frequency_cm-1": 415, "symmetry": "A1′", "relative_intensity": null, "raman_active": true, "kinetic_energy": "S 100%", "motion": "stretches Mo–S"}, {"frequency_cm-1": 470, "symmetry": "A2″ (∥ c)", "relative_intensity": 16, "raman_active": false, "kinetic_energy": "S 60%, Mo 40%", "motion": "stretches Mo–S"}, {"frequency_cm-1": 473, "symmetry": "A1′", "relative_intensity": null, "raman_active": true, "kinetic_energy": "S 61%, Mo 39%", "motion": "stretches Mo–S"}, {"frequency_cm-1": 473, "symmetry": "A2″ (∥ c)", "relative_intensity": 0, "raman_active": false, "kinetic_energy": "S 61%, Mo 39%", "motion": "stretches Mo–S"}]}, "ground_state": {"method": "r²SCAN+rVV10", "program": "dft", "energy_above_hull_meV_per_atom": 8, "magnetic_order": "none"}, "notes_on_the_results": {"notes": ["The Born charges, as means over directions and each element's atoms, are −0.71 for Mo and 0.36 for S.", "The lowest vibration at Γ, at 5 cm⁻¹, is too near zero to tell whether the crystal would distort.", "In this method a strain lowers the structure's energy, so it is mechanically unstable, and these values are for it undistorted.", "The remaining notes are on the crystal's structure and ground state.", "The crystal lies 8 meV per atom above another structure of this formula, a measured one (COD 1531960) in space group P6_3/mmc."]}, "run_times": {"this_property": ["r²SCAN+rVV10 finite-difference Γ-point phonons with their ground state (9 atoms, 162 k-points): 35 s on 16 vCPUs (Intel Xeon).", "r²SCAN DFPT permittivity and Born charges with their ground state (9 atoms, 162 k-points, further k-points of its own for the field's response): 11 s on 16 vCPUs (Intel Xeon).", "Together these used 12 vCPU-minutes."]}}